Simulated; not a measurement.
{"formula": "V2FeGe", "space_group": "Ama2", "property": "surface energy and work function", "of": {"face": "(0 1 1)", "terminations": ["half a plane of Fe, with V2Ge at 1.19 Å beneath it as cut", "half a plane of Fe, with VFeGe at 1.17 Å beneath it as cut"]}, "method": {"name": "r²SCAN on a slab", "program": "dft", "known_error": "In our r²SCAN tests on four faces of Fe and Ni, work functions were 0.25 to 1.0 eV too low, and Fe's mean surface energy matched measurement; other magnets' are untested."}, "notes": ["The slab was started in the crystal's magnetic order, and no other was tried at the face.", "The surface stress is rough: in our test on one face of a metal, it went from 0.8 to 1.9 N/m with the mesh and the thickness.", "The moments are sizes, for each element's outermost atoms, however deep those lie. Each is within a sphere whose radius is about 0.4 of its atom's shortest bond, so a change in that bond at the face changes the value by that alone.", "The cut leaves half of one plane on each side, and a face that ends in a whole plane can have very different values.", "The cut breaks 27.6 V–Fe (2.30 to 2.93 Å), 13.8 Fe–Ge (2.59 to 2.61 Å), 13.8 V–Ge (2.61 to 2.62 Å), 9.2 V–V (2.90 Å) and 4.6 Fe–Fe (2.87 Å) bonds per nm², for the two new faces together.", "The slab's two sides differ, so its energy and stress are their means, and any pair of numbers is in the order of the terminations.", "The slab is bare and stoichiometric. A learned potential (PET-OMat) chose its cut and starting positions, from which r²SCAN relaxed it, with its middle held. A reconstruction may have been missed, and no other thickness was tried.", "The remaining notes are on the crystal's structure and ground state.", "r²SCAN puts the magnetic metals Cr, Fe and Co too low in energy beside many of their compounds, so one that has been made can seem unstable, most of all where that element is among its competing phases.", "r²SCAN can give a metal moments that are too large, or that the real one lacks, and can choose the wrong order."], "values": {"mean_surface_energy_J_per_m2": 2.12, "work_function_eV": [4.23, 4.06], "mean_tensile_surface_stress_averaged_over_directions_N_per_m": 1.8, "outer_atoms_move_out_from_slab_middle_A": [{"Fe": -0.16}, {"Fe": -0.14}], "moment_within_spheres_of_topmost_atoms_μB": [{"Fe": 2.47}, {"Fe": 2.44}], "their_moment_within_spheres_in_the_crystal_μB": [{"Fe": 2.11}, {"Fe": 2.11}]}, "structure": {"cell": {"a": 4.634, "b": 6.624, "c": 6.631}, "sites": [["V", "4a", 0, 0, 0], ["V", "4b", 0.25, 0.1194, 0.3711], ["Fe", "4b", 0.25, 0.3725, 0.1153], ["Ge", "4b", 0.25, 0.2452, 0.7449]], "relaxed_in": "r²SCAN", "starting_structure": "a calculated one from the Materials Project", "slab": {"atoms": 96, "thickness_A": 14.1, "surface_cell": {"a": 9.27, "b": 9.37, "gamma": 90.0}}}, "ground_state": {"method": "r²SCAN", "program": "dft", "energy_above_hull_meV_per_atom": 70, "magnetic_order": "antiferromagnetic"}, "notes_on_the_results": {"notes": ["Another cut of this face gives 2.09 J/m², as the mean of its two sides."]}, "run_times": {"this_property": ["The learned potential PET-OMat, first guess at the structure, which DFT may not use (16 atoms): 10 s on 4 vCPUs (AMD EPYC).", "The learned potential PET-OMat, screening and relaxations of candidate slabs, 3 runs (at most 96 atoms): from 46 s (1 face) to 3.1 min (15 faces) on 16 vCPUs (Intel Xeon), summing to 4.9 min.", "r²SCAN relaxation in a fixed cell, 6 runs (spin-polarised, cell with vacuum): from 3.6 min (32 atoms, 48 k-points, 5 steps) to 16 min (48 atoms, 36 k-points, 6 steps) on 16 vCPUs (Intel Xeon), summing to 53 min.", "r²SCAN single point, 10 runs (spin-polarised): from 53 s (32 atoms, 108 k-points, cell with vacuum) to 22 min (96 atoms, 36 k-points, cell with vacuum) on 16 vCPUs, summing to 58 min.", "Together these used 31 vCPU-hours.", "These runs were for 6 cuts of its faces together."]}}